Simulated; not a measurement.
{"series": "Selective deposition: SiMe(NMe₂)₃ [tris(dimethylamino)(methyl)silane] on each surface", "what_changes": "the surface", "about": "These values are gathered from the members' own records, and the series may have further members that aren't given here. A pair of members is compared in the methods that have both. The methods disagree on it if two put it in opposite orders, each by more than any stated margin, and it's otherwise too close to tell if one is within that margin. Signs are counted likewise. A percentage is null where the mean size is within the margin. Agreement between methods doesn't show that they're right.", "quantities": [{"quantity": "the whole molecule's adsorption energy, in eV", "methods_and_checks": ["Plane-wave PAW DFT on slabs in the DFT code. Learned potentials proposed the structures, r²SCAN+rVV10 converged them, and any other method is a single point on those. Energies have no zero-point terms. The fastest of the searched reactions is taken for each member, by transition-state theory at 250 °C and 10 Pa, so its sort can change along the series. No rate can exceed the gas's collisions with a site. A star marks what is bound to the surface, and an amorphous face is one small patch, whose sites may not be typical. A product can fall back until its by-product leaves, or until a further step uses it up, which is assumed to take a second. An H atom that splits off an arriving molecule on a metal is assumed not to return. This method's transition states missed our check against measurements: r²SCAN+rVV10 put 18 of 19, mostly of small molecules on silicon and metals, lower against the gas than experiments do, and was off by 0.38 eV on average (76% of their mean size, or 3.7 decades in a rate at 250 °C), and rev-vdW-DF2 by 0.30 eV (59%). A second check judged r²SCAN+rVV10's mean errors by pass marks that we fixed beforehand. Its measurements are mostly of small molecules, and its desorptions mostly of weakly bound ones, near 200 K. The 55 free-energy barriers to desorption from metals were 22% off, mostly too high, which passes, but is no better than guessing one value for all (rev-vdW-DF2 was 30% off, mostly too low, and misses). Without Au and Ag r²SCAN+rVV10's error is 32%, which would miss. The 31 on bare oxides and graphite were 18% off, which passes (rev-vdW-DF2 was 29% off, and misses). The 20 prefactors of desorption were 1.5 decades off, mostly too high, which only just passes, but is no better than guessing one value for all. The 16 free-energy barriers to a first reaction on metals were 26% off, mostly too low, which misses (rev-vdW-DF2 was 26% off, mostly too low, and misses). The 14 free-energy barriers to a layer's decomposition on metals were 51% off, mostly too high, which misses, and is no better than guessing one value for all (rev-vdW-DF2 was 50% off, and misses). The worst was four times too high, in a perfect layer that left its fragments no free site, and 3 more layers gave no value. The 10 chances that a precursor reacts at a collision were 4.2 decades off, too high in 8, which misses, and is no better than guessing one value for all (rev-vdW-DF2 was 4.0 decades off, too high in 8, and misses). About half of those references are our estimates from the dose that saturates a face, whereas the calculation is for its best site. The 12 chances that H₂ or CH₄ reacts at a collision with a metal were 1.6 decades off, too high in 12, which passes (rev-vdW-DF2 was 1.0 decades off, too high in 10, and passes). The 43 full layers' densities were 27% off, which misses. On metals the outcome was right for 42 of 43 molecules that react on heating, and 18 of 27 that leave whole, which misses. Another 5 of its slowest cases hadn't ended. No rate was checked for a precursor of Mo, Ru or Hf, on a native oxide, or for any precursor on a layer. These are calculated steps on ideal slabs, and no forecast of whether or where a film grows, even where the methods agree. A rule that we built on such steps called 22 of 50 published cases of selective deposition rightly (44%), where always saying “no selectivity” gets 25."], "members": [{"member": "amorphous HfO₂ with 6.7 OH per nm²", "r²SCAN+rVV10": -1.25, "rev-vdW-DF2": -1.04, "optB88-vdW": -1.35, "HSE06-D3(BJ)": -1.34, "ωB97M-V": -1.24}, {"member": "amorphous SiO₂ with 4.1 OH per nm²", "r²SCAN+rVV10": -1.27, "rev-vdW-DF2": -1.18, "optB88-vdW": -1.46, "HSE06-D3(BJ)": -1.28, "ωB97M-V": -1.21}, {"member": "amorphous Si₃N₄ with 4.3 NH₂ and 4.3 NH per nm²", "r²SCAN+rVV10": -0.81, "rev-vdW-DF2": -0.7, "optB88-vdW": -0.95, "HSE06-D3(BJ)": -0.88, "ωB97M-V": -0.88}, {"member": "bare Cu(111)", "r²SCAN+rVV10": -1.0, "rev-vdW-DF2": -0.6}, {"member": "bare Mo(110)", "r²SCAN+rVV10": -1.74, "rev-vdW-DF2": -1.45, "optB88-vdW": -1.46}, {"member": "bare TiN(100)", "r²SCAN+rVV10": -1.31, "rev-vdW-DF2": -1.0, "optB88-vdW": -1.25}, {"member": "bare W(110)", "r²SCAN+rVV10": -1.98, "rev-vdW-DF2": -1.6, "optB88-vdW": -1.55}, {"member": "methylated amorphous SiO₂ (a model of SiOCH), with 2.8 Si–CH₃ and 1.4 OH per nm²", "r²SCAN+rVV10": -0.9, "rev-vdW-DF2": -0.83, "optB88-vdW": -1.08, "HSE06-D3(BJ)": -0.95, "ωB97M-V": -0.9}]}, {"quantity": "the energy of the fastest reaction's top, from the reactants, in eV", "methods_and_checks": ["Plane-wave PAW DFT on slabs in the DFT code. Learned potentials proposed the structures, r²SCAN+rVV10 converged them, and any other method is a single point on those. Energies have no zero-point terms. The fastest of the searched reactions is taken for each member, by transition-state theory at 250 °C and 10 Pa, so its sort can change along the series. No rate can exceed the gas's collisions with a site. A star marks what is bound to the surface, and an amorphous face is one small patch, whose sites may not be typical. A product can fall back until its by-product leaves, or until a further step uses it up, which is assumed to take a second. An H atom that splits off an arriving molecule on a metal is assumed not to return. This method's transition states missed our check against measurements: r²SCAN+rVV10 put 18 of 19, mostly of small molecules on silicon and metals, lower against the gas than experiments do, and was off by 0.38 eV on average (76% of their mean size, or 3.7 decades in a rate at 250 °C), and rev-vdW-DF2 by 0.30 eV (59%). A second check judged r²SCAN+rVV10's mean errors by pass marks that we fixed beforehand. Its measurements are mostly of small molecules, and its desorptions mostly of weakly bound ones, near 200 K. The 55 free-energy barriers to desorption from metals were 22% off, mostly too high, which passes, but is no better than guessing one value for all (rev-vdW-DF2 was 30% off, mostly too low, and misses). Without Au and Ag r²SCAN+rVV10's error is 32%, which would miss. The 31 on bare oxides and graphite were 18% off, which passes (rev-vdW-DF2 was 29% off, and misses). The 20 prefactors of desorption were 1.5 decades off, mostly too high, which only just passes, but is no better than guessing one value for all. The 16 free-energy barriers to a first reaction on metals were 26% off, mostly too low, which misses (rev-vdW-DF2 was 26% off, mostly too low, and misses). The 14 free-energy barriers to a layer's decomposition on metals were 51% off, mostly too high, which misses, and is no better than guessing one value for all (rev-vdW-DF2 was 50% off, and misses). The worst was four times too high, in a perfect layer that left its fragments no free site, and 3 more layers gave no value. The 10 chances that a precursor reacts at a collision were 4.2 decades off, too high in 8, which misses, and is no better than guessing one value for all (rev-vdW-DF2 was 4.0 decades off, too high in 8, and misses). About half of those references are our estimates from the dose that saturates a face, whereas the calculation is for its best site. The 12 chances that H₂ or CH₄ reacts at a collision with a metal were 1.6 decades off, too high in 12, which passes (rev-vdW-DF2 was 1.0 decades off, too high in 10, and passes). The 43 full layers' densities were 27% off, which misses. On metals the outcome was right for 42 of 43 molecules that react on heating, and 18 of 27 that leave whole, which misses. Another 5 of its slowest cases hadn't ended. No rate was checked for a precursor of Mo, Ru or Hf, on a native oxide, or for any precursor on a layer. These are calculated steps on ideal slabs, and no forecast of whether or where a film grows, even where the methods agree. A rule that we built on such steps called 22 of 50 published cases of selective deposition rightly (44%), where always saying “no selectivity” gets 25."], "members": [{"member": "amorphous HfO₂ with 6.7 OH per nm²", "note": "O–H* + SiMe(NMe₂)₃ → O–SiMe(NMe₂)₂* + HNMe₂.", "r²SCAN+rVV10": -0.16, "rev-vdW-DF2": 0.04, "optB88-vdW": -0.26, "HSE06-D3(BJ)": -0.21, "ωB97M-V": -0.21}, {"member": "amorphous SiO₂ with 4.1 OH per nm²", "note": "O–H* + SiMe(NMe₂)₃ → O–SiMe(NMe₂)₂* + HNMe₂. Another reaction is quicker, but mostly turns back (SiMe(NMe₂)₃ → SiC₇H₂₁N₃(H)*, with what it took from the face in brackets).", "r²SCAN+rVV10": -0.5, "rev-vdW-DF2": -0.43, "optB88-vdW": -0.78, "HSE06-D3(BJ)": -0.46, "ωB97M-V": -0.56}, {"member": "amorphous Si₃N₄ with 4.3 NH₂ and 4.3 NH per nm²", "note": "N–H* + SiMe(NMe₂)₃ → N–SiMe(NMe₂)₂* + HNMe₂.", "r²SCAN+rVV10": 0.75, "rev-vdW-DF2": 0.78, "optB88-vdW": 0.56, "HSE06-D3(BJ)": 0.68, "ωB97M-V": 0.7}, {"member": "bare Cu(111)", "note": "SiMe(NMe₂)₃ → C₇H₂₀N₃Si* + H*, by C–H scission.", "r²SCAN+rVV10": -0.1, "rev-vdW-DF2": 0.14, "optB88-vdW": 0.01}, {"member": "bare Mo(110)", "note": "SiMe(NMe₂)₃ → SiMe(NMe₂)₂* + NMe₂*.", "r²SCAN+rVV10": -1.69, "rev-vdW-DF2": -1.43, "optB88-vdW": -1.38}, {"member": "bare TiN(100)", "note": "SiMe(NMe₂)₃ → SiMe(NMe₂)₂* + NMe₂*.", "r²SCAN+rVV10": -0.7, "rev-vdW-DF2": -0.44, "optB88-vdW": -0.66}, {"member": "bare W(110)", "note": "SiMe(NMe₂)₃ → SiMe(NMe₂)₂* + NMe₂*.", "r²SCAN+rVV10": -1.93, "rev-vdW-DF2": -1.56, "optB88-vdW": -1.43}, {"member": "methylated amorphous SiO₂ (a model of SiOCH), with 2.8 Si–CH₃ and 1.4 OH per nm²", "note": "O–H* + SiMe(NMe₂)₃ → O–SiMe(NMe₂)₂* + HNMe₂.", "r²SCAN+rVV10": -0.3, "rev-vdW-DF2": -0.27, "optB88-vdW": -0.55, "HSE06-D3(BJ)": -0.3, "ωB97M-V": -0.36}]}, {"quantity": "the fastest reaction's barrier from the bound molecule, in eV", "methods_and_checks": ["Plane-wave PAW DFT on slabs in the DFT code. Learned potentials proposed the structures, r²SCAN+rVV10 converged them, and any other method is a single point on those. Energies have no zero-point terms. The fastest of the searched reactions is taken for each member, by transition-state theory at 250 °C and 10 Pa, so its sort can change along the series. No rate can exceed the gas's collisions with a site. A star marks what is bound to the surface, and an amorphous face is one small patch, whose sites may not be typical. A product can fall back until its by-product leaves, or until a further step uses it up, which is assumed to take a second. An H atom that splits off an arriving molecule on a metal is assumed not to return. This method's transition states missed our check against measurements: r²SCAN+rVV10 put 18 of 19, mostly of small molecules on silicon and metals, lower against the gas than experiments do, and was off by 0.38 eV on average (76% of their mean size, or 3.7 decades in a rate at 250 °C), and rev-vdW-DF2 by 0.30 eV (59%). A second check judged r²SCAN+rVV10's mean errors by pass marks that we fixed beforehand. Its measurements are mostly of small molecules, and its desorptions mostly of weakly bound ones, near 200 K. The 55 free-energy barriers to desorption from metals were 22% off, mostly too high, which passes, but is no better than guessing one value for all (rev-vdW-DF2 was 30% off, mostly too low, and misses). Without Au and Ag r²SCAN+rVV10's error is 32%, which would miss. The 31 on bare oxides and graphite were 18% off, which passes (rev-vdW-DF2 was 29% off, and misses). The 20 prefactors of desorption were 1.5 decades off, mostly too high, which only just passes, but is no better than guessing one value for all. The 16 free-energy barriers to a first reaction on metals were 26% off, mostly too low, which misses (rev-vdW-DF2 was 26% off, mostly too low, and misses). The 14 free-energy barriers to a layer's decomposition on metals were 51% off, mostly too high, which misses, and is no better than guessing one value for all (rev-vdW-DF2 was 50% off, and misses). The worst was four times too high, in a perfect layer that left its fragments no free site, and 3 more layers gave no value. The 10 chances that a precursor reacts at a collision were 4.2 decades off, too high in 8, which misses, and is no better than guessing one value for all (rev-vdW-DF2 was 4.0 decades off, too high in 8, and misses). About half of those references are our estimates from the dose that saturates a face, whereas the calculation is for its best site. The 12 chances that H₂ or CH₄ reacts at a collision with a metal were 1.6 decades off, too high in 12, which passes (rev-vdW-DF2 was 1.0 decades off, too high in 10, and passes). The 43 full layers' densities were 27% off, which misses. On metals the outcome was right for 42 of 43 molecules that react on heating, and 18 of 27 that leave whole, which misses. Another 5 of its slowest cases hadn't ended. No rate was checked for a precursor of Mo, Ru or Hf, on a native oxide, or for any precursor on a layer. These are calculated steps on ideal slabs, and no forecast of whether or where a film grows, even where the methods agree. A rule that we built on such steps called 22 of 50 published cases of selective deposition rightly (44%), where always saying “no selectivity” gets 25."], "members": [{"member": "amorphous HfO₂ with 6.7 OH per nm²", "note": "O–H* + SiMe(NMe₂)₃ → O–SiMe(NMe₂)₂* + HNMe₂.", "r²SCAN+rVV10": 1.09, "rev-vdW-DF2": 1.08, "optB88-vdW": 1.09, "HSE06-D3(BJ)": 1.13, "ωB97M-V": 1.03}, {"member": "amorphous SiO₂ with 4.1 OH per nm²", "note": "O–H* + SiMe(NMe₂)₃ → O–SiMe(NMe₂)₂* + HNMe₂. Another reaction is quicker, but mostly turns back (SiMe(NMe₂)₃ → SiC₇H₂₁N₃(H)*, with what it took from the face in brackets).", "r²SCAN+rVV10": 0.77, "rev-vdW-DF2": 0.76, "optB88-vdW": 0.68, "HSE06-D3(BJ)": 0.81, "ωB97M-V": 0.65}, {"member": "amorphous Si₃N₄ with 4.3 NH₂ and 4.3 NH per nm²", "note": "N–H* + SiMe(NMe₂)₃ → N–SiMe(NMe₂)₂* + HNMe₂.", "r²SCAN+rVV10": 1.56, "rev-vdW-DF2": 1.48, "optB88-vdW": 1.51, "HSE06-D3(BJ)": 1.56, "ωB97M-V": 1.58}, {"member": "bare Cu(111)", "note": "SiMe(NMe₂)₃ → C₇H₂₀N₃Si* + H*, by C–H scission.", "r²SCAN+rVV10": 0.91, "rev-vdW-DF2": 0.74}, {"member": "bare Mo(110)", "note": "SiMe(NMe₂)₃ → SiMe(NMe₂)₂* + NMe₂*.", "r²SCAN+rVV10": 0.05, "rev-vdW-DF2": 0.02, "optB88-vdW": 0.08}, {"member": "bare TiN(100)", "note": "SiMe(NMe₂)₃ → SiMe(NMe₂)₂* + NMe₂*.", "r²SCAN+rVV10": 0.61, "rev-vdW-DF2": 0.56, "optB88-vdW": 0.59}, {"member": "bare W(110)", "note": "SiMe(NMe₂)₃ → SiMe(NMe₂)₂* + NMe₂*.", "r²SCAN+rVV10": 0.05, "rev-vdW-DF2": 0.05, "optB88-vdW": 0.11}, {"member": "methylated amorphous SiO₂ (a model of SiOCH), with 2.8 Si–CH₃ and 1.4 OH per nm²", "note": "O–H* + SiMe(NMe₂)₃ → O–SiMe(NMe₂)₂* + HNMe₂.", "r²SCAN+rVV10": 0.6, "rev-vdW-DF2": 0.57, "optB88-vdW": 0.53, "HSE06-D3(BJ)": 0.65, "ωB97M-V": 0.54}]}, {"quantity": "the fastest reaction's effective free-energy barrier G at 250 °C and 10 Pa, in eV, such that its rate for a site is (kT/h) exp(−G/kT)", "methods_and_checks": ["Plane-wave PAW DFT on slabs in the DFT code. Learned potentials proposed the structures, r²SCAN+rVV10 converged them, and any other method is a single point on those. Energies have no zero-point terms. The fastest of the searched reactions is taken for each member, by transition-state theory at 250 °C and 10 Pa, so its sort can change along the series. No rate can exceed the gas's collisions with a site. A star marks what is bound to the surface, and an amorphous face is one small patch, whose sites may not be typical. A product can fall back until its by-product leaves, or until a further step uses it up, which is assumed to take a second. An H atom that splits off an arriving molecule on a metal is assumed not to return. This method's transition states missed our check against measurements: r²SCAN+rVV10 put 18 of 19, mostly of small molecules on silicon and metals, lower against the gas than experiments do, and was off by 0.38 eV on average (76% of their mean size, or 3.7 decades in a rate at 250 °C), and rev-vdW-DF2 by 0.30 eV (59%). A second check judged r²SCAN+rVV10's mean errors by pass marks that we fixed beforehand. Its measurements are mostly of small molecules, and its desorptions mostly of weakly bound ones, near 200 K. The 55 free-energy barriers to desorption from metals were 22% off, mostly too high, which passes, but is no better than guessing one value for all (rev-vdW-DF2 was 30% off, mostly too low, and misses). Without Au and Ag r²SCAN+rVV10's error is 32%, which would miss. The 31 on bare oxides and graphite were 18% off, which passes (rev-vdW-DF2 was 29% off, and misses). The 20 prefactors of desorption were 1.5 decades off, mostly too high, which only just passes, but is no better than guessing one value for all. The 16 free-energy barriers to a first reaction on metals were 26% off, mostly too low, which misses (rev-vdW-DF2 was 26% off, mostly too low, and misses). The 14 free-energy barriers to a layer's decomposition on metals were 51% off, mostly too high, which misses, and is no better than guessing one value for all (rev-vdW-DF2 was 50% off, and misses). The worst was four times too high, in a perfect layer that left its fragments no free site, and 3 more layers gave no value. The 10 chances that a precursor reacts at a collision were 4.2 decades off, too high in 8, which misses, and is no better than guessing one value for all (rev-vdW-DF2 was 4.0 decades off, too high in 8, and misses). About half of those references are our estimates from the dose that saturates a face, whereas the calculation is for its best site. The 12 chances that H₂ or CH₄ reacts at a collision with a metal were 1.6 decades off, too high in 12, which passes (rev-vdW-DF2 was 1.0 decades off, too high in 10, and passes). The 43 full layers' densities were 27% off, which misses. On metals the outcome was right for 42 of 43 molecules that react on heating, and 18 of 27 that leave whole, which misses. Another 5 of its slowest cases hadn't ended. No rate was checked for a precursor of Mo, Ru or Hf, on a native oxide, or for any precursor on a layer. These are calculated steps on ideal slabs, and no forecast of whether or where a film grows, even where the methods agree. A rule that we built on such steps called 22 of 50 published cases of selective deposition rightly (44%), where always saying “no selectivity” gets 25."], "members": [{"member": "amorphous HfO₂ with 6.7 OH per nm²", "note": "O–H* + SiMe(NMe₂)₃ → O–SiMe(NMe₂)₂* + HNMe₂. In r²SCAN+rVV10 that rate is 10^-4.1 s⁻¹.", "r²SCAN+rVV10": 1.78, "rev-vdW-DF2": 1.97, "optB88-vdW": 1.68, "HSE06-D3(BJ)": 1.73, "ωB97M-V": 1.72}, {"member": "amorphous SiO₂ with 4.1 OH per nm²", "note": "O–H* + SiMe(NMe₂)₃ → O–SiMe(NMe₂)₂* + HNMe₂. Another reaction is quicker, but mostly turns back (SiMe(NMe₂)₃ → SiC₇H₂₁N₃(H)*, with what it took from the face in brackets). In r²SCAN+rVV10 that rate is 10^-1.3 s⁻¹.", "r²SCAN+rVV10": 1.48, "rev-vdW-DF2": 1.56, "optB88-vdW": 1.2, "HSE06-D3(BJ)": 1.52, "ωB97M-V": 1.42}, {"member": "amorphous Si₃N₄ with 4.3 NH₂ and 4.3 NH per nm²", "note": "N–H* + SiMe(NMe₂)₃ → N–SiMe(NMe₂)₂* + HNMe₂. In r²SCAN+rVV10 that rate is 10^-11.9 s⁻¹.", "r²SCAN+rVV10": 2.58, "rev-vdW-DF2": 2.61, "optB88-vdW": 2.39, "HSE06-D3(BJ)": 2.51, "ωB97M-V": 2.53}, {"member": "bare Cu(111)", "note": "SiMe(NMe₂)₃ → C₇H₂₀N₃Si* + H*, by C–H scission. In r²SCAN+rVV10 that rate is 10^-0.1 s⁻¹. By r²SCAN+rVV10 at 250 °C its H could return within a second, so its rate holds only if that H is carried off.", "r²SCAN+rVV10": 1.37, "rev-vdW-DF2": 1.6, "optB88-vdW": 1.47}, {"member": "bare Mo(110)", "note": "SiMe(NMe₂)₃ → SiMe(NMe₂)₂* + NMe₂*. In r²SCAN+rVV10 that rate is 10^4.2 s⁻¹.", "r²SCAN+rVV10": 0.91, "rev-vdW-DF2": 0.91, "optB88-vdW": 0.91}, {"member": "bare TiN(100)", "note": "SiMe(NMe₂)₃ → SiMe(NMe₂)₂* + NMe₂*. No value is given, since a reaction is crossed far faster than any lasts, so that the rate would rest on what happens next."}, {"member": "bare W(110)", "note": "SiMe(NMe₂)₃ → SiMe(NMe₂)₂* + NMe₂*. In r²SCAN+rVV10 that rate is 10^4.2 s⁻¹.", "r²SCAN+rVV10": 0.91, "rev-vdW-DF2": 0.91, "optB88-vdW": 0.91}, {"member": "methylated amorphous SiO₂ (a model of SiOCH), with 2.8 Si–CH₃ and 1.4 OH per nm²", "note": "O–H* + SiMe(NMe₂)₃ → O–SiMe(NMe₂)₂* + HNMe₂. In r²SCAN+rVV10 that rate is 10^-2.4 s⁻¹.", "r²SCAN+rVV10": 1.6, "rev-vdW-DF2": 1.63, "optB88-vdW": 1.35, "HSE06-D3(BJ)": 1.6, "ωB97M-V": 1.54}]}]}